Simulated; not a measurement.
{"formula": "RhPd4Pt3", "space_group": "Pmm2", "property": "Bader charges", "method": {"name": "r²SCAN, with Bader's analysis of the density", "program": "our DFT code", "known_error": "In our tests on over 100 crystals, our DFT code's and VASP's mean charges of an element differed by 0.01 e in the median, and by about 0.3 e at most, in perchlorates, where our DFT code's match a calculation with all the electrons."}, "notes": ["Sites are numbered by element in the order of the structure's list, and are given only where an element's atoms differ by 0.05 e or more.", "A Bader charge is not an oxidation state: in a salt it's usually smaller, and in an alloy it also counts how the atoms share the space.", "Our own script averages the atoms' charges, and gives any maximum of the density on a bond between two like atoms of a non-metal or metalloid to those atoms.", "Electrons between the atoms, as in an electride, count as an atom's unless the density has a maximum there.", "The values leave out spin–orbit coupling.", "The remaining notes are on the crystal's structure and ground state.", "The magnetic orders were compared without spin–orbit coupling, which is strong on Rh, and can change which is lowest.", "r²SCAN can give a metal moments that are too large, or that the real one lacks, and can choose the wrong order."], "values": {"mean_charges_e": {"Rh": 0.22, "Pd": 0.08, "Pt": -0.18}, "charges_of_unlike_sites_e": {"Pd1": 0.11, "Pd2": 0.08, "Pd3": 0.08, "Pd4": 0.06}, "mean_basin_volumes_Å3": {"Rh": 14.0, "Pd": 14.1, "Pt": 16.4}}, "structure": {"cell": {"a": 2.749, "b": 3.949, "c": 11.026}, "sites": [["Rh", "1a", 0, 0, 0], ["Pd", "1a", 0, 0, 0.249], ["Pd", "1a", 0, 0, 0.5011], ["Pd", "1d", 0.5, 0.5, 0.6262], ["Pd", "1d", 0.5, 0.5, 0.8779], ["Pt", "1a", 0, 0, 0.753], ["Pt", "1d", 0.5, 0.5, 0.1232], ["Pt", "1d", 0.5, 0.5, 0.3751]], "relaxed_in": "r²SCAN", "starting_structure": "a calculated one from the Alexandria database"}, "ground_state": {"method": "r²SCAN", "program": "our DFT code", "energy_above_hull_meV_per_atom": 20, "magnetic_order": "ferromagnetic"}, "run_times": {"this_property": ["Our DFT code, r²SCAN single point with Bader charges (8 atoms, 792 k-points, spin-polarised): 64 s on 16 vCPUs (AMD EPYC)."]}}